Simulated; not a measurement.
{"material": "amorphous Si₃₈B₃₇H₂₅ at 2.259 g/cm³", "nominal_atomic_percent": {"B": 37.0, "H": 25.0, "Si": 38.0}, "how_its_cells_were_made": "Learned potentials (NEPs) cooled 6 melts of about 120 atoms (starting temperature 2100 to 2300 K) at 4.7 to 19 K/ps, at the stated density. Of several coolings of each, the amorphous one of lowest energy was annealed by the learned potential PET-MAD. The amorphous ones were 6 from NEP89. VASP, in r²SCAN+rVV10 without spin, then relaxed each glass's atoms at 0 K. Springs hindered gas molecules from forming while it was hot. The density is an input. So fast a quench leaves far more dangling bonds than a real film has, and the composition may really crystallise or unmix.", "cell": "Number 5 of 6. One cell's values scatter about the glass's.", "atoms_in_the_cell": {"B": 44, "H": 30, "Si": 45}, "structure": {"method": "A learned potential's quench, last relaxed in r²SCAN+rVV10 by our DFT code.", "cubic_cell_side_angstrom": 10.916, "positions_angstrom": {"B": [[2.88, 10.23, 9.37], [7.2, 0.76, 3.16], [2.15, 4.42, 1.55], [7.95, 0.62, 6.46], [5.53, 0.54, 3.81], [0.45, 4.61, 1.33], [6.32, 0.91, 9.65], [9.24, 5.24, 9.29], [5.46, 1.6, 5.33], [3.71, 0.49, 8.42], [6.76, 10.28, 4.13], [5.55, 10.6, 5.3], [10.53, 4.06, 4.59], [6.86, 1.98, 6.51], [9.79, 3.15, 3.32], [1.24, 4.87, 4.26], [2.69, 4.79, 3.15], [1.07, 3.36, 5.08], [7.18, 10.17, 5.78], [5.44, 0.24, 8.17], [2.7, 3.13, 2.57], [8.47, 4.77, 7.74], [2.86, 10.5, 0.09], [2.57, 3.41, 4.27], [10.85, 1.99, 2.64], [0.81, 7.71, 9.73], [1.21, 5.52, 2.57], [6.86, 2.84, 5.05], [10.32, 3.33, 1.7], [8.3, 2.04, 5.59], [4.34, 9.81, 8.51], [5.18, 1.47, 10.86], [3.48, 1.05, 10.25], [8.25, 0.37, 4.65], [6.17, 2.11, 3.67], [4.33, 0.15, 0.77], [1.5, 2.14, 3.45], [6.03, 10.85, 0.18], [1.14, 2.88, 1.55], [4.79, 1.57, 9.17], [7.93, 2.09, 3.92], [10.87, 2.29, 4.34], [6.18, 0.43, 6.69], [10.44, 4.77, 2.84]], "H": [[5.6, 2.87, 2.97], [1.31, 5.82, 5.05], [1.15, 3.4, 6.3], [9.31, 10.83, 4.39], [9.59, 5.6, 2.83], [0.13, 5.19, 0.34], [1.39, 7.13, 10.64], [7.97, 2.53, 0.22], [1.35, 2.16, 0.64], [4.71, 2.67, 8.76], [1.15, 8.28, 3.72], [10.6, 1.38, 5.05], [6.44, 4.04, 5.23], [3.64, 5.49, 3.3], [1.21, 6.69, 2.46], [6.73, 2.62, 7.49], [8.01, 8.33, 0.52], [9.69, 7.23, 4.16], [8.52, 2.92, 3.08], [9.53, 3.11, 0.85], [4.65, 9.84, 5.48], [10.45, 0.92, 2.3], [3.68, 2.55, 2.18], [10.31, 4.6, 9.57], [3.34, 6.12, 5.28], [1.91, 10.4, 0.78], [2.7, 1.93, 10.41], [9.25, 2.61, 5.99], [0.73, 1.82, 9.58], [2.77, 8.0, 2.23]], "Si": [[6.31, 6.95, 4.77], [1.02, 2.77, 8.23], [6.37, 7.72, 8.11], [3.39, 4.85, 0.05], [4.58, 6.26, 6.1], [3.82, 2.71, 5.74], [9.19, 4.97, 5.86], [2.03, 6.83, 8.34], [9.37, 10.84, 7.62], [3.0, 8.47, 5.38], [1.93, 0.21, 3.46], [9.91, 7.16, 9.02], [4.07, 10.74, 2.7], [5.26, 3.45, 0.65], [6.61, 4.33, 8.5], [4.36, 9.21, 10.55], [3.96, 8.04, 7.59], [0.14, 9.53, 6.74], [9.55, 10.46, 0.32], [6.71, 4.94, 1.91], [7.43, 5.03, 4.28], [1.11, 7.29, 6.21], [9.37, 8.33, 3.22], [6.44, 9.76, 9.33], [8.21, 5.53, 0.13], [1.89, 10.51, 5.65], [0.58, 9.29, 2.78], [6.36, 6.23, 9.85], [4.56, 6.92, 0.18], [4.51, 4.31, 7.35], [9.71, 7.22, 6.68], [5.67, 7.13, 2.33], [9.58, 3.32, 8.48], [3.89, 8.43, 3.13], [2.62, 4.58, 8.76], [0.06, 8.58, 0.61], [9.06, 7.41, 1.1], [1.12, 9.54, 8.92], [7.61, 8.24, 6.22], [10.66, 0.44, 9.47], [7.53, 10.71, 1.46], [2.52, 1.31, 7.07], [8.78, 9.31, 9.31], [7.66, 2.44, 9.67], [7.17, 8.85, 2.81]]}}, "density": {"method": "It's an input.", "g_per_cm3": 2.26}, "pressure": {"method": "The static pressure at that density, in r²SCAN+rVV10 by our DFT code.", "known_error": "It was within 1.5 GPa of VASP's in 19 films. It depends on the quench, and isn't a prediction of a deposited film's stress.", "gpa": 4.6}, "thermal_conductivity": {"method": "Calculated by the harmonic theory of Allen and Feldman, in r²SCAN+rVV10 without spin, by our plane-wave PAW DFT code. That relaxed the cell's atoms again at its volume, to 0.003 eV/Å, and found its force constants by perturbation theory, at 500 eV and the k-point (¼, ¼, ¼). They were interpolated to 4×4×4 wavevectors. The long-ranged forces of the Born charges are left out in this cell, where the filled and empty levels at that k-point, which may be a defect's, lie within 0.5 eV, and the levels there are smeared by 0.05 eV. A mode's diffusivity sums its couplings to the others by the heat flux, and we gave that sum's delta function a Gaussian's standard deviation of 1.6 meV, which is four spacings of the lower half of the modes. The modes have Bose–Einstein statistics, and the structure is frozen at every temperature. Anharmonicity, the long free paths of sound waves, any electrons' heat and a film's interfaces are left out.", "known_error": "It failed its check, and can read far too low. For 17 films of silicon nitride, silicon and carbon at room temperature, it gave a median 0.7 of the measured value, and 0.4 to 1.0 for eight in ten. It told them apart no better than one constant does. Hydrogenated silicon came out at a third of the measured value, and a bulk diamond-like carbon at under a tenth. Three carbon films read 0.8 to 1.5 at room temperature, and 0.4 to 0.9 at 100 K.", "cautions": ["Some of these results are doubtful; see the notes after them."], "at_300_k_w_per_m_k": 0.615, "along_x_y_and_z_at_300_k_w_per_m_k": [0.679, 0.546, 0.621], "by_temperature_w_per_m_k": {"100 K": 0.348, "150 K": 0.464, "200 K": 0.536, "250 K": 0.583, "300 K": 0.615, "400 K": 0.655, "500 K": 0.677, "600 K": 0.69}, "notes_on_the_results": {"cautions": ["In this cell, halving or doubling the Gaussian changes the value at 100 K by 13%."]}}, "run_times": ["r²SCAN+rVV10 relaxation, perturbation theory and Allen–Feldman sums in our DFT code (119 atoms): 560 s on 16 vCPUs (AMD EPYC)."]}